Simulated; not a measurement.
{"formula": "Cu2ZrSe3", "space_group": "C2/m", "property": "relaxed structure and formation energy", "method": {"name": "r²SCAN", "program": "dft", "known_error": "On compounds other than oxides and halides in our tests, it missed measured formation enthalpies by 0.06 eV per atom and volumes by 1.6% on average. Its competing phases and elements may have used any of our builds. Put on one zero, their energies agreed within 0.13 meV per atom in nine of ten, but about one magnetic run in fifty ended in another state."}, "notes": ["A learned potential took the relaxation's first steps, and DFT finished it. No distortion of lower symmetry was looked for, except any that an order of spins or orbitals brings, so the crystal may be unstable against one.", "The hull is built from a list of measured and predicted phases of these elements, in the same method. Most of those were relaxed by a learned potential and then loosely by DFT, which in a few left the potential's cell as it was.", "In our tests the cohesive energies of 22 transition metals missed by 0.4 eV per atom on average, and a compound carries its elements' errors in proportion.", "A label such as Cu1 counts that element's sites, in the structure's order.", "The formation energy is relative to fcc Cu, ω-Zr (lower in r²SCAN than its usual form) and trigonal Se.", "Our list of phases has no other structure of this formula, so none was compared.", "r²SCAN puts Cu's and Ag's filled d levels too high, so such a compound's gap is typically 0.6 to 1.1 eV too narrow, and can close."], "caution": "Some of these results are doubtful; see the notes after them.", "values": {"formation_energy_eV_per_atom": -0.888, "energy_above_hull_meV_per_atom": 0, "cohesive_energy_eV_per_atom": 4.4, "band_gap_eV": 0.55, "gap_is_direct": false, "least_direct_gap_eV": 0.69, "density_g_per_cm3": 5.93, "volume_Å3_per_atom": 21.23, "magnetic_order": "none", "dimensions_of_bonding": 3, "is_polar": false, "nearest_neighbours_Å": {"Cu–Se": 2.4, "Zr–Se": 2.57}, "neighbours": {"Cu1": "4 Se (2 at 2.42, 1 at 2.45 and 1 at 2.49 Å), 1 Cu at 2.64 Å and 2 Zr at 2.93 Å [CuSe₄ tetrahedron, angles 103 to 115°]", "Cu2": "4 Se (1 at 2.40, 1 at 2.42 and 2 at 2.60 Å), 2 Cu at 2.55 Å and 1 Zr at 2.82 Å [CuSe₄ tetrahedron, angles 96 to 119°]", "Zr": "6 Se at 2.57 to 2.91 Å and 3 Cu (1 at 2.82 and 2 at 2.93 Å) [ZrSe₆ octahedron, uneven bonds, angles 77 to 103°]", "Se1": "2 Cu at 2.45 and 2.49 Å and 2 Zr at 2.65 Å", "Se2": "3 Cu (1 at 2.40 and 2 at 2.60 Å) and 3 Zr (2 at 2.87 and 1 at 2.91 Å)", "Se3": "3 Cu at 2.42 Å and 1 Zr at 2.57 Å"}, "shortest_distances_of_other_pairs_Å": {"Zr–Zr": 3.88}, "lowest_mixture_of_other_formulas": [{"formula": "ZrSe2", "space_group": "P-3m1", "share_of_atoms": 0.5, "formation_energy_eV_per_atom": -1.577, "structure_is_from": "the Materials Project"}, {"formula": "Cu3Se2", "space_group": "P-42_1m", "share_of_atoms": 0.417, "formation_energy_eV_per_atom": -0.191, "structure_is_from": "the Materials Project"}, {"formula": "Cu", "share_of_atoms": 0.083}], "energy_above_that_mixture_meV_per_atom": -20}, "structure": {"cell": {"a": 19.284, "b": 3.878, "c": 6.869, "beta": 97.23}, "sites": [["Cu", "4i", 0.0459, 0, 0.1596], ["Cu", "4i", 0.2899, 0, 0.5619], ["Zr", "4i", 0.3527, 0, 0.9558], ["Se", "4i", 0.0826, 0, 0.8311], ["Se", "4i", 0.2459, 0, 0.2188], ["Se", "4i", 0.4153, 0, 0.6468]], "relaxed_in": "r²SCAN", "before_relaxation": {"source": "a calculated one, made by putting other elements into a structure from the Materials Project or the Crystallography Open Database and relaxing it with the learned potential PET-OMat", "space_group": "C2/m", "cell": {"a": 19.341, "b": 3.884, "c": 6.925, "beta": 97.07}, "sites": [["Cu", "4i", 0.0465, 0, 0.1614], ["Cu", "4i", 0.2908, 0, 0.5591], ["Zr", "4i", 0.3523, 0, 0.9505], ["Se", "4i", 0.0832, 0, 0.8349], ["Se", "4i", 0.2468, 0, 0.2168], ["Se", "4i", 0.416, 0, 0.6427]]}}, "notes_on_the_results": {"notes": ["With a gap as narrow as this crystal's, r²SCAN can put the wrong valley lowest, as it does in Ge.", "Through its 4 Se, Cu1 shares edges with 1 Cu and 2 Zr, and corners with 4 Cu (Cu–Se–Cu 107 to 111°) and 2 Zr. Through its 4 Se, Cu2 shares a face with 1 Zr, edges with 2 Cu, and corners with 4 Cu (Cu–Se–Cu 96 to 111°) and 7 Zr. Through its 6 Se, Zr shares a face with 1 Cu, edges with 2 Cu and 4 Zr, and corners with 9 Cu.", "The relaxed crystal is itself among the listed phases, one built by analogy with a form of Cu₂ZrTe₃.", "No moments survive from a start with parallel spins.", "The band gap is indirect, from Γ to the zone-boundary point k = (0, 0, 0.5). The least direct gap lies at the zone-boundary point k = (0, 0, 0.5). Here k is in the reciprocal axes of the conventional cell."]}, "run_times": {"relaxation_and_ground_state": ["The learned potential PET-MAD, first guess at the structure, which DFT may not use (12 atoms): 15 s on 4 vCPUs (AMD EPYC).", "r²SCAN single point, 2 runs (12 atoms): 23 s (36 k-points, spin-polarised) and 30 s (160 k-points) on 4 vCPUs (AMD EPYC).", "r²SCAN relaxation (12 atoms, 100 k-points, 5 steps): 11 s on 16 vCPUs (AMD EPYC).", "r²SCAN single point with band energies (12 atoms, 135 k-points, bands at 138 k-points): 18 s on 16 vCPUs (AMD EPYC).", "r²SCAN single point with band energies (12 atoms, 135 k-points, bands at 10 k-points): 24 s on 4 vCPUs (AMD EPYC).", "Together these used 14 vCPU-minutes."]}}